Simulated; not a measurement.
{"formula": "Sr2CuN", "space_group": "Cmcm", "property": "electric field gradients and quadrupole couplings", "method": {"name": "r²SCAN", "program": "dft", "known_error": "In our tests on 74 crystals, 83 quadrupole couplings of various elements lay typically 10% from the measured ones, and within 25% four times in five, though small ones can be far off."}, "notes": ["The gradients are for atoms at rest. Vzz is the tensor's principal value of largest size. A coupling is the size of eQVzz/h, for the isotope's tabulated quadrupole moment Q (Stone, IAEA, INDC(NDS)-0833, 2021). A site's number counts its element's sites in the structure's order."], "caution": "Some of these results are doubtful; see the notes after them.", "values": {"sites": {"Sr1": {"Vzz_1e21_V_per_m2": 10.9, "asymmetry": 0.34, "isotope": "87Sr", "quadrupole_coupling_size_MHz": 80.0, "highest_NQR_line_MHz": 13.2}, "Sr2": {"Vzz_1e21_V_per_m2": -12.8, "asymmetry": 0.27, "isotope": "87Sr", "quadrupole_coupling_size_MHz": 94.3, "highest_NQR_line_MHz": 15.6}, "Cu": {"Vzz_1e21_V_per_m2": -3.33, "asymmetry": 0.39, "Vzz_axis": "along c", "isotope": "63Cu", "quadrupole_coupling_size_MHz": 17.7, "highest_NQR_line_MHz": 9.08}, "N": {"Vzz_1e21_V_per_m2": 0.59, "asymmetry": 0.3, "isotope": "14N", "quadrupole_coupling_size_MHz": 0.292, "highest_NQR_line_MHz": 0.241}}}, "structure": {"cell": {"a": 3.799, "b": 19.1, "c": 5.099}, "sites": [["Sr", "4c", 0, 0.0999, 0.25], ["Sr", "4c", 0, 0.2853, 0.25], ["Cu", "4c", 0, 0.4728, 0.25], ["N", "4c", 0, 0.6907, 0.25]], "relaxed_in": "r²SCAN", "starting_structure": "a guess, made by putting other elements into a known structure and scaling its cell"}, "ground_state": {"method": "r²SCAN", "program": "dft", "energy_above_hull_meV_per_atom": 165, "magnetic_order": "none"}, "notes_on_the_results": {"notes": ["By Löwdin's projections, Cu's d orbitals hold 9.84 electrons, and dxy + dx²−y² − (dxz + dyz)/2 − dz² is +0.01, with z along the axis of Vzz. These counts move charge from anions to cations, so they compare only between sites with like neighbours, and to about 0.03 electron. A positive imbalance makes Vzz more positive, but uneven p orbitals, which aren't counted, often outweigh it.", "At Sr1, Sr2 and N, a coarser mesh of k-points may change the gradient by up to a quarter, or by 0.04 × 10²¹ V/m² where it is small.", "The remaining notes are on the crystal's structure and ground state.", "The ground state's bands, in r²SCAN, touch or overlap only slightly, and that functional can close a real gap."]}, "run_times": {"this_property": ["r²SCAN single point with electric field gradients, 2 runs (8 atoms): 13 s (1,188 k-points) and 20 s (2,160 k-points) on 16 vCPUs (AMD EPYC).", "r²SCAN single point (8 atoms, 480 k-points): 28 s on 4 vCPUs (AMD EPYC).", "Together these used 11 vCPU-minutes."]}}